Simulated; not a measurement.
{"formula": "SrIrSn3", "space_group": "I4mm", "property": "optical response and colour of a metal", "method": {"name": "r²SCAN", "program": "dft", "known_error": "In our tests on 21 metals, its reflectance near 633 nm missed the measured one by 4 percentage points in the median, but by 19 to 28 in copper, TiN and AuAl₂, and in an earlier test by 38 in VN."}, "notes": ["The spectrum is that of independent particles, without local fields or spin–orbit coupling. The free electrons' damping isn't calculated, but taken as 0.1 eV. The transitions between bands are smeared by 0.1 eV, and their lifetimes, which would smooth peaks and dips, are left out.", "A reflectance is a flat surface's at normal incidence, and the colour is that of its mirror reflection in daylight. They and ε are means over polarisations. The film is free-standing and has that mean ε, and the sunlight is AM1.5G. The sphere is far smaller than the wavelength, and a value for a range is a mean over photon energy.", "The lowest plasmon is taken as the first energy at which ε₁ rises through zero with an ε₂ under 2, or under 5 if that zero is sharp. The strongest peak of energy loss can lie far higher. Over 8 eV ε₁ often grazes zero, so the plasmon can be many eV wide, and another zero could have counted. Its energy hasn't been tested against measurement."], "values": {"unscreened_plasma_energy_of_free_electrons_eV": 3.68, "least_unscreened_plasma_energy_over_polarisations_eV": 3.3, "polarisation_of_plasmon_and_onset": "along c", "lowest_plasmon_eV": 13.39, "interband_onset_eV": null, "reflectance_percent": {"450 nm": 50, "550 nm": 51, "633 nm": 53, "650 nm": 54}, "permittivity_at_633_nm": {"ε1": 0.31, "ε2": 16}, "interband_ε2": {"0.5 eV": 48, "0.75 eV": 30, "1 eV": 33, "1.25 eV": 53, "1.5 eV": 23, "2 eV": 16, "3 eV": 11, "5 eV": 8.9}, "colour_CIELAB": {"L*": 77, "a*": 1, "b*": 1, "C*": 1}, "sunlight_absorbed_by_an_opaque_piece_percent": 42, "daylight_through_a_10_nm_film_percent": 26, "width_of_hyperbolic_range_eV": 0.0, "absorption_of_a_small_sphere_in_water_um2_per_um3": {"400 to 700 nm": 18, "700 to 1350 nm": 4.8}, "mean_interband_ε2_from_800_to_2500_nm": 36}, "structure": {"cell": {"a": 4.827, "c": 11.069}, "sites": [["Sr", "2a", 0, 0, 0], ["Ir", "2a", 0, 0, 0.3461], ["Sn", "2a", 0, 0, 0.5761], ["Sn", "4b", 0, 0.5, 0.2499]], "relaxed_in": "r²SCAN", "starting_structure": "a calculated one from the Open Quantum Materials Database"}, "ground_state": {"method": "r²SCAN", "program": "dft", "energy_above_hull_meV_per_atom": 8, "magnetic_order": "none"}, "notes_on_the_results": {"notes": ["The free electrons' plasma energy is 3.68 eV (3.3 across c and 4.4 along c). The plasmon is given for light polarised along c, where the crystal conducts best. That polarisation's ε₁ first rises through zero at 0.94 eV, but with an ε₂ of 23 that is too damped to count as a plasmon. The lowest zero that is sharp, or has little loss, is the plasmon at 13.39 eV.", "Up to 8 eV, the mean ε₂ of the transitions between bands has local peaks of 55 at 0.4 eV and 56 at 1.2 eV. For light polarised along c, the ε₂ of the transitions between bands is already over 1 at 0.3 eV, the lowest energy that is looked at, so no onset is given. A clear window, in which it stays under 1 just above the plasmon, is looked for only where the plasmon lies under 5 eV.", "At 633 nm, by axis, ε is −4.5 + 13i across c and 10 + 21i along c. Depending on the polarisation, it reflects 55% across c and 49% along c, a contrast of 6 points.", "The absorption of a small sphere of it in water has no strong, clear peak between 0.5 and 5 eV, but rises to 60 μm² per μm³ by 5 eV. The sphere's plasmon needs ε₁ near −3.5 and a small ε₂.", "From 1.50 eV to 2.24 eV, ε₁ is negative for one polarisation and positive for another, and that is the widest of several such stretches. But to count as hyperbolic it has to be larger in size than ε₂ in both, and no such range is 0.05 eV wide. Within that stretch it comes nearest at 1.85 eV, where ε is −7.2 + 14i across c and 8.9 + 17i along c."]}, "run_times": {"this_property": ["r²SCAN single point with independent-particle optics (5 atoms, 512 k-points, 83 bands, k·p interpolation between the k-points): 93 s on 4 vCPUs (AMD EPYC)."]}}